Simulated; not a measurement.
{"formula": "Pd4Al3Ge", "space_group": "R3", "property": "orbital make-up of the electronic states", "method": {"name": "r²SCAN, with Löwdin's projections of the states", "program": "our DFT code", "known_error": "In our tests on 61 crystals, our DFT code and VASP agreed within 0.05 eV on a centre and 1 point on a share nine times in ten, but another choice of orbitals often changes a share by 10 to 60% of itself, and typically moves a centre by 0.1 eV, or by 0.3 for an early metal's d and 0.7 for a metal's p."}, "notes": ["Our DFT code projects the states on free atoms' orbitals, made orthogonal by Löwdin's method, and our own script averages over energy, so counts and shares are approximate.", "A shell's centre is the mean energy of the middle 80% of its filled states, over all its element's atoms, and its marks are the means around their 10% and 90% points. Its count includes its share of the bonds, so a formally empty shell has one too.", "Energies are from the Fermi level, and states are counted down to −12 eV, or −17 for Al 3p, Ge 4s and Ge 4p. A shell may have gaps between its marks, so its centre is a mean and needn't be a level. Weight in a distant band can pull a mark far out, and the centre too.", "Densities of states are of both spins, and are converged to about 5%, except beside narrow peaks and in dips. Those at the Fermi level are averaged over about 0.1 eV, so beside a steep edge they take in its tail.", "The rest of the states lies in shells that aren't named, such as most elements' outer s, or in no orbital, as between the atoms. Most metals' empty p shells aren't projected on, so their neighbours' counts and shares take in part of that weight."], "structure": {"cell": {"a": 6.923, "c": 8.427}, "sites": [["Pd", "3a", 0, 0, 0], ["Pd", "9b", 0.0302, 0.7673, 0.4711], ["Al", "9b", 0.1091, 0.401, 0.9031], ["Ge", "3a", 0, 0, 0.6979]], "relaxed_in": "r²SCAN", "starting_structure": "a calculated one from the Materials Project"}, "values": {"filled_shells": {"Pd 4d": {"electrons_per_atom": 9.3, "centre_eV": -4.31, "lower_mark_eV": -6.2, "upper_mark_eV": -2.6}, "Al 3p": {"electrons_per_atom": 2.1, "centre_eV": -4.52, "lower_mark_eV": -8.8, "upper_mark_eV": -1.2}, "Ge 4s": {"electrons_per_atom": 1.4, "centre_eV": -9.57, "lower_mark_eV": -11.5, "upper_mark_eV": -2.4}, "Ge 4p": {"electrons_per_atom": 2.7, "centre_eV": -4.7, "lower_mark_eV": -7.9, "upper_mark_eV": -1.2}}, "states_at_the_fermi_level_per_eV_per_atom": 0.2, "mean_states_per_eV_per_atom_in_ranges_from_the_fermi_level": {"−1.5 to 0 eV": 0.26, "−0.3 to 0 eV": 0.16, "0 to 0.3 eV": 0.26, "0 to 1.5 eV": 0.26}, "shares_at_the_fermi_level_percent": {"Al 3p": 35, "Pd 4d": 33, "Ge 4p": 12, "Ge 4s": 4, "the rest": 16}, "states_at_the_fermi_level_per_eV_per_atom_of_its_element": {"Pd 4d": 0.13, "Al 3p": 0.19, "Ge 4s": 0.06, "Ge 4p": 0.18}}, "ground_state": {"method": "r²SCAN", "program": "our DFT code", "energy_above_hull_meV_per_atom": 24, "magnetic_order": "none"}, "notes_on_the_results": {"notes": ["Within 1.5 eV of the Fermi level the density of states, per eV and atom and averaged over about 0.1 eV, is highest (0.48) at −1.35 eV. It stays above half of that from −2.03 to −0.88 eV, which reaches beyond those 1.5 eV. Within 1.5 eV of the Fermi level it is lowest (0.096) at +1.40 eV."]}, "run_times": {"this_property": ["Our DFT code, r²SCAN single point with density of states (8 atoms, 7×7×7 k-mesh, 14×14×14 k-mesh for the density of states): 30 s on 16 vCPUs (AMD EPYC)."]}}